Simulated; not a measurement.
{"formula": "ErAu", "space_group": "Pm-3m", "property": "surface energy and work function", "of": {"face": "(1 1 1)", "terminations": ["Er, with Au at 1.02 Å beneath it as cut", "Au, with Er at 1.02 Å beneath it as cut"]}, "method": {"name": "r²SCAN on a slab", "program": "our DFT code", "known_error": "In our r²SCAN tests, work functions were 0.2 eV too low on average and up to 0.7 (37 faces of 16 crystals), and five elements' mean surface energies within 21% of measurement; compounds' are untested."}, "notes": ["The surface stress is rough: in our test on one face of a metal, it went from 0.8 to 1.9 N/m with the mesh and the thickness.", "The cut breaks 27.7 Er–Au (3.06 Å), 13.8 Au–Au (3.54 Å) and 13.8 Er–Er (3.54 Å) bonds per nm², for the two new faces together.", "The slab's two sides differ, so its energy and stress are their means, and any pair of numbers is in the order of the terminations.", "The slab is bare and stoichiometric. A learned potential (PET-OMat) chose its cut and starting positions, from which r²SCAN relaxed it, with its middle held. A reconstruction may have been missed, and no other thickness was tried.", "The values leave out spin–orbit coupling.", "The remaining notes are on the crystal's structure and ground state.", "A real form can lie above another if it is made at high pressure or temperature. DFT can also misrank two forms, as r²SCAN puts rutile above anatase, and hcp Co above bcc.", "Er is calculated as trivalent, with its 4f electrons held in the core, so their moment and levels are left out. Its PAW file is pslibrary's, regenerated with an added f projector that was set by agreement with VASP.", "The ground state's values with spin–orbit coupling are our DFT code's without it, plus the changes that VASP finds in r²SCAN, since our DFT code can't add it with our PAW files that hold 4f electrons in the core."], "values": {"mean_surface_energy_J_per_m2": 1.23, "work_function_eV": [2.63, 3.57], "mean_tensile_surface_stress_averaged_over_directions_N_per_m": 1.5, "outer_atoms_move_out_from_slab_middle_A": [{"Er": -0.14}, {"Au": -0.36}]}, "structure": {"cell": {"a": 3.537}, "sites": [["Er", "1a", 0, 0, 0], ["Au", "1b", 0.5, 0.5, 0.5]], "relaxed_in": "r²SCAN", "starting_structure": "a measured one from the Crystallography Open Database", "slab": {"atoms": 16, "thickness_A": 16.3, "surface_cell": {"a": 5.0, "b": 5.0, "gamma": 60.0}}}, "ground_state": {"method": "r²SCAN", "program": "our DFT code", "energy_above_hull_meV_per_atom": 32, "magnetic_order_without_4f_moments": "none"}, "notes_on_the_results": {"notes": ["Another cut of this face gives 1.23 J/m².", "The remaining notes are on the crystal's structure and ground state.", "The crystal lies 32 meV per atom above another structure of this formula, one from the Materials Project in space group Cmcm."]}, "run_times": {"this_property": ["The learned potential PET-OMat, first guess at the structure, which DFT may not use (2 atoms): 8 s on 4 vCPUs (Intel Xeon).", "The learned potential PET-OMat, screening and relaxations of candidate slabs, 3 runs (at most 112 atoms): from 17 s (1 face) to 42 s (7 faces) on 16 vCPUs, summing to 79 s.", "Our DFT code, r²SCAN relaxation in a fixed cell, 4 runs (cell with vacuum): from 18 s (16 atoms, 64 k-points, 4 steps) to 65 s (32 atoms, 40 k-points, 6 steps) on 16 vCPUs (AMD EPYC), summing to 2.2 min.", "Our DFT code, r²SCAN relaxation in a fixed cell (8 atoms, 121 k-points, cell with vacuum, 4 steps): 27 s on 4 vCPUs (AMD EPYC).", "Our DFT code, r²SCAN single point, 3 runs (cell with vacuum): from 13 s (16 atoms, 121 k-points) to 51 s (32 atoms, 77 k-points) on 16 vCPUs (AMD EPYC), summing to 84 s.", "Our DFT code, r²SCAN single point, 7 runs: from 12 s (2 atoms, 4,864 k-points) to 58 s (4 atoms, 2,464 k-points) on 4 vCPUs (AMD EPYC), summing to 3.5 min.", "Together these used 95 vCPU-minutes.", "These runs were for 5 cuts of its faces together."]}}